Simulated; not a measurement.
{"formula": "Cu3NbSeS3", "space_group": "R3m", "property": "infrared spectrum", "method": {"name": "r²SCAN, from the harmonic vibrations at Γ and the Born charges", "program": "dft", "known_error": "In our tests of r²SCAN on 200 measured infrared and Raman lines of 41 crystals, half of the frequencies were within 1.6% and nine in ten within 7%, soft ones worst, but no intensity was compared with a measurement."}, "notes": ["By symmetry, the optical modes are 5A1 + 7E, seen in both Raman and infrared spectra; and 2A2, seen in neither.", "Only a few kinds of bond are examined in naming a mode's motion, so it may also stretch others.", "The lines are at their harmonic, transverse frequencies. Stability away from Γ wasn't calculated. Intensities are areas, averaged over directions and for a mole of the formula as it's written. A relative one has the largest as 100, and is null where symmetry forbids the line. Brackets give the direction of the field that is absorbed. Only the main shares of the kinetic energy are given.", "The remaining notes are on the crystal's structure and ground state.", "r²SCAN puts Cu's and Ag's filled d levels too high, so such a compound's gap is typically 0.6 to 1.1 eV too narrow, and can close."], "values": {"infrared_active_lines": 12, "strongest_line_cm-1": 428, "its_intensity_km_per_mol": 342, "total_intensity_km_per_mol": 459, "highest_polar_longitudinal_frequency_cm-1": 437, "lines": [{"frequency_cm-1": 85, "symmetry": "E (⊥ c)", "relative_intensity": 0, "raman_active": true, "kinetic_energy": "Cu 81%"}, {"frequency_cm-1": 87, "symmetry": "A2", "relative_intensity": null, "raman_active": false, "kinetic_energy": "Cu 90%"}, {"frequency_cm-1": 124, "symmetry": "A1 (∥ c)", "relative_intensity": 0, "raman_active": true, "kinetic_energy": "Cu 79%, Nb 17%"}, {"frequency_cm-1": 130, "symmetry": "E (⊥ c)", "relative_intensity": 0, "raman_active": true, "kinetic_energy": "Cu 75%, Nb 21%"}, {"frequency_cm-1": 157, "symmetry": "E (⊥ c)", "relative_intensity": 0, "raman_active": true, "kinetic_energy": "Se 70%, Cu 26%"}, {"frequency_cm-1": 173, "symmetry": "A1 (∥ c)", "relative_intensity": 0, "raman_active": true, "kinetic_energy": "Cu 50%, Se 34%"}, {"frequency_cm-1": 191, "symmetry": "E (⊥ c)", "relative_intensity": 0, "raman_active": true, "kinetic_energy": "Cu 58%, Nb 23%, S 19%"}, {"frequency_cm-1": 230, "symmetry": "A2", "relative_intensity": null, "raman_active": false, "kinetic_energy": "S 90%", "motion": "stretches Cu–S"}, {"frequency_cm-1": 240, "symmetry": "E (⊥ c)", "relative_intensity": 1, "raman_active": true, "kinetic_energy": "S 83%", "motion": "stretches Cu–S"}, {"frequency_cm-1": 249, "symmetry": "A1 (∥ c)", "relative_intensity": 0, "raman_active": true, "kinetic_energy": "S 71%, Cu 24%", "motion": "stretches Cu–S"}, {"frequency_cm-1": 264, "symmetry": "E (⊥ c)", "relative_intensity": 0, "raman_active": true, "kinetic_energy": "S 97%", "motion": "stretches Cu–S"}, {"frequency_cm-1": 312, "symmetry": "A1 (∥ c)", "relative_intensity": 11, "raman_active": true, "kinetic_energy": "Se 40%, Nb 40%, S 16%"}, {"frequency_cm-1": 416, "symmetry": "A1 (∥ c)", "relative_intensity": 19, "raman_active": true, "kinetic_energy": "S 84%", "motion": "stretches Nb–S"}, {"frequency_cm-1": 428, "symmetry": "E (⊥ c)", "relative_intensity": 100, "raman_active": true, "kinetic_energy": "S 67%, Nb 31%", "motion": "stretches Nb–S"}]}, "structure": {"cell": {"a": 7.885, "c": 9.412}, "sites": [["Cu", "9b", 0.1637, 0.8363, 0], ["Nb", "3a", 0, 0, 0.1705], ["Se", "3a", 0, 0, 0.4296], ["S", "9b", 0.1743, 0.8257, 0.7528]], "relaxed_in": "r²SCAN", "starting_structure": "a calculated one from the Open Quantum Materials Database"}, "ground_state": {"method": "r²SCAN", "program": "dft", "energy_above_hull_meV_per_atom": 0, "magnetic_order": "none"}, "notes_on_the_results": {"notes": ["The Born charges, as means over directions and each element's atoms, are 0.25 for Cu, 2.08 for Nb, −0.65 for Se and −0.73 for S. A line's dipole needn't follow from the mean Born charges, since their principal values run from −1.46 to −0.25 for Se and from −1.72 to −0.19 for S."]}, "run_times": {"this_property": ["r²SCAN DFPT Γ-point phonons, permittivity and Born charges with their ground state (8 atoms, 108 k-points, further k-points of its own for the field's response): 32 s on 16 vCPUs (AMD EPYC)."]}}